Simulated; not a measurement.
{"formula": "Zn3BeO4", "space_group": "Pmn2_1", "property": "Bader charges", "method": {"name": "r²SCAN, with Bader's analysis of the density", "program": "our DFT code", "known_error": "In our tests on over 100 crystals, our DFT code's and VASP's mean charges of an element differed by 0.01 e in the median, and by about 0.3 e at most, in perchlorates, where our DFT code's match a calculation with all the electrons."}, "notes": ["A Bader charge is not an oxidation state: in a salt it's usually smaller, and in an alloy it also counts how the atoms share the space.", "Our own script averages the atoms' charges, and gives any maximum of the density on a bond between two like atoms of a non-metal or metalloid to those atoms.", "The remaining notes are on the crystal's structure and ground state.", "The gap of an oxide of Zn, Cd, In or tetravalent Sn in r²SCAN is often half the real one."], "caution": "The crystal's structure or ground state is in some doubt; see the notes after the results.", "values": {"mean_charges_e": {"Zn": 1.28, "Be": 1.76, "O": -1.4}, "mean_basin_volumes_Å3": {"Zn": 10.1, "Be": 1.4, "O": 12.7}}, "structure": {"cell": {"a": 6.163, "b": 5.35, "c": 5.011}, "sites": [["Zn", "2a", 0, 0.1536, 0], ["Zn", "4b", 0.2476, 0.3283, 0.4979], ["Be", "2a", 0, 0.8273, 0.4966], ["O", "2a", 0, 0.1199, 0.6066], ["O", "2a", 0, 0.8229, 0.1689], ["O", "4b", 0.2231, 0.6817, 0.6047]], "relaxed_in": "r²SCAN", "starting_structure": "a calculated one from the Alexandria database"}, "ground_state": {"method": "r²SCAN", "program": "our DFT code", "energy_above_hull_meV_per_atom": 23, "magnetic_order": "none"}, "notes_on_the_results": {"notes": ["The remaining notes are on the crystal's structure and ground state.", "Learned potentials relaxed some other structures of this formula and put them higher, and DFT didn't calculate them, so one may still be lower."]}, "run_times": {"this_property": ["Our DFT code, r²SCAN single point with Bader charges (16 atoms, 240 k-points): 26 s on 4 vCPUs (AMD EPYC)."]}}